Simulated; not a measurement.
{"formula": "K4Na2BiP", "space_group": "P-6m2", "property": "refractive index and optical absorption", "method": {"name": "r²SCAN+rVV10 by independent particles, moved to HSE06's gap, without excitons, local fields, phonons or spin–orbit coupling", "program": "dft", "known_error": "In our test on PbTe, whose gap spin–orbit coupling nearly closes, this method falsely made it a solar cell of 28% efficiency."}, "notes": ["If p, d or f levels of Bi form a band edge, spin–orbit coupling mixes them, which can shrink the spread between polarisations.", "The onsets share the error of HSE06's gap. In our tests on 56 compounds of Tl, Pb or Bi, HSE06 without spin–orbit coupling missed the measured gap by 0.5 eV on average, and was usually too wide.", "The remaining notes are on the crystal's structure and ground state.", "Without spin–orbit coupling, the gap in r²SCAN+rVV10 of a compound of Pb, Bi or Po can be far wider than the real one, as it is in PbTe and Bi₂Te₃.", "With spin–orbit coupling a gap in r²SCAN+rVV10 is usually too narrow, so it needn't be nearer the real one than the gap without."], "caution": "Some of these results are doubtful; see the notes after them.", "structure": {"cell": {"a": 5.448, "c": 10.642}, "sites": [["K", "2g", 0, 0, 0.3453], ["K", "2h", "1/3", "2/3", 0.1775], ["Na", "1e", "2/3", "1/3", 0], ["Na", "1f", "2/3", "1/3", 0.5], ["Bi", "1a", 0, 0, 0], ["P", "1d", "1/3", "2/3", 0.5]], "relaxed_in": "r²SCAN+rVV10", "starting_structure": "a calculated one from the Open Quantum Materials Database"}, "values": {"refractive_index_at_long_wavelengths": 2.68, "electronic_permittivity": 7.19, "refractive_index_at_589_nm": 3.42, "refractive_index_at_589_nm_by_polarisation": {"across c": 3.53, "along c": 3.2}, "birefringence_at_long_wavelengths": 0.118, "birefringence_at_589_nm": 0.334, "abbe_number": null, "onset_of_direct_absorption_at_1_per_μm_eV": 0.86, "onset_above_band_gap_eV": 0.37, "onset_of_direct_absorption_at_10_per_μm_eV": 1.96, "direct_absorption_at_589_nm_per_μm": 17, "efficiency_of_an_ideal_solar_cell_0.5_μm_thick_by_direct_absorption_percent": 12.6}, "ground_state": {"method": "r²SCAN+rVV10", "program": "dft", "energy_above_hull_meV_per_atom": 22, "magnetic_order": "none"}, "notes_on_the_results": {"notes": ["Spin–orbit coupling takes much of HSE06's gap, so this spectrum, which lacks it, may be far from the real one.", "Every transition is moved up by 0.09 eV, which makes the least direct gap 0.49 eV, as in HSE06. That is also its band gap.", "The transition across r²SCAN+rVV10's least direct gap, at Γ, is allowed: its Kane energy 2|p|²/m is 1.05 eV, as a mean over polarisations (1.6 across c and 0.00 along c). That is summed over the 2 transitions within about 0.03 eV of the lowest.", "Direct absorption that is under 1 per μm, but can still matter in a thick piece, begins at the least direct gap of 0.49 eV.", "Some polarisation reaches 1 per μm at 0.61 eV, and at 1.04 eV all of them do, a spread of 0.44 eV. By axis, it is first reached at 0.61 eV across c and 1.04 eV along c.", "Up to 7 eV, the mean ε₂, smoothed by 0.1 eV, has peaks of 9.7 at 2.4 eV and 9.1 at 3.8 eV.", "Light of 589 nm lies above the direct gap, so the index there is the real part of a complex one, which we haven't tested and which can change fast with the wavelength. The mean index doesn't rise from 656 nm to 486, where it is 3.10 and 2.30, so it has no Abbe number.", "Sunlight (AM1.5G) offers 66.8 mA/cm² above the band gap of 0.49 eV, of which a film 500 nm thick on a mirror, with no reflection at its front, absorbs 58.6. With only the radiative loss of a perfect absorber with that gap, a film's efficiency would be 12.6%.", "Spin–orbit coupling, which is left out, leaves little or no band gap, and may move the onsets too. A solar cell's efficiency could be far from this one."]}, "run_times": {"this_property": ["HSE06 single point with band energies (8 atoms, 75 k-points, bands at 6 k-points): 60 s on 16 vCPUs (Intel Xeon).", "r²SCAN+rVV10 single point with independent-particle optics (8 atoms, 196 k-points, 85 bands, k·p interpolation between the k-points): 51 s on 4 vCPUs (Intel Xeon).", "r²SCAN+rVV10 single point with independent-particle optics (8 atoms, 196 k-points, 1 k-point for the optics, 12 empty bands): 30 s on 4 vCPUs (Intel Xeon).", "Together these used 21 vCPU-minutes."]}}